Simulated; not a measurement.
{"formula": "Ti3PtN", "space_group": "Cmcm", "property": "orbital make-up of the electronic states", "method": {"name": "r²SCAN, with Löwdin's projections of the states", "program": "our DFT code", "known_error": "In our tests on 61 crystals, our DFT code and VASP agreed within 0.05 eV on a centre and 1 point on a share nine times in ten, but another choice of orbitals often changes a share by 10 to 60% of itself, and typically moves a centre by 0.1 eV, or by 0.3 for an early metal's d and 0.7 for a metal's p."}, "notes": ["Our DFT code projects the states on free atoms' orbitals, made orthogonal by Löwdin's method, and our own script averages over energy, so counts and shares are approximate.", "A shell's centre is the mean energy of the middle 80% of its filled states, over all its element's atoms, and its marks are the means around their 10% and 90% points. Its count includes its share of the bonds, so a formally empty shell has one too.", "What a shell has below the lowest energy that is counted, as in the 2s bands of N, O and F, is left out, so its count can be short.", "Energies are from the Fermi level, and states are counted down to −12 eV. A shell may have gaps between its marks, so its centre is a mean and needn't be a level. Weight in a distant band can pull a mark far out, and the centre too.", "Densities of states are of both spins, and are converged to about 5%, except beside narrow peaks and in dips. Those at the Fermi level are averaged over about 0.1 eV, so beside a steep edge they take in its tail.", "The rest of the states lies in shells that aren't named, such as most elements' outer s, or in no orbital, as between the atoms. Most metals' empty p shells aren't projected on, so their neighbours' counts and shares take in part of that weight.", "These states are calculated without spin–orbit coupling, which would split Pt 5d."], "values": {"filled_shells": {"Ti 3d": {"electrons_per_atom": 2.7, "centre_eV": -2.33, "lower_mark_eV": -5.6, "upper_mark_eV": -0.4}, "Pt 5d": {"electrons_per_atom": 8.8, "centre_eV": -4.27, "lower_mark_eV": -5.3, "upper_mark_eV": -2.8}, "N 2p": {"electrons_per_atom": 4.2, "centre_eV": -5.35, "lower_mark_eV": -6.5, "upper_mark_eV": -3.8}}, "states_at_the_fermi_level_per_eV_per_atom": 0.65, "mean_states_per_eV_per_atom_in_ranges_from_the_fermi_level": {"−1.5 to 0 eV": 0.73, "−0.3 to 0 eV": 0.57, "0 to 0.3 eV": 0.7, "0 to 1.5 eV": 0.85}, "shares_at_the_fermi_level_percent": {"Ti 3d": 78, "Pt 5d": 11, "N 2p": 2, "the rest": 10}, "states_at_the_fermi_level_per_eV_per_atom_of_its_element": {"Ti 3d": 0.85, "Pt 5d": 0.36, "N 2p": 0.059}}, "structure": {"cell": {"a": 3.05, "b": 10.85, "c": 8.263}, "sites": [["Ti", "4c", 0, 0.0445, 0.25], ["Ti", "8f", 0, 0.375, 0.0503], ["Pt", "4c", 0, 0.747, 0.25], ["N", "4a", 0, 0, 0]], "relaxed_in": "r²SCAN", "starting_structure": "a calculated one from the Alexandria database"}, "ground_state": {"method": "r²SCAN", "program": "our DFT code", "energy_above_hull_meV_per_atom": 39, "magnetic_order": "none"}, "notes_on_the_results": {"notes": ["Within 1.5 eV of the Fermi level the density of states, per eV and atom and averaged over about 0.1 eV, is highest (1.25) at the upper end of that range. Within 1.5 eV of the Fermi level it is lowest (0.53) at −0.40 eV.", "The remaining notes are on the crystal's structure and ground state.", "The crystal lies 39 meV per atom above another structure of this formula, one from Alexandria in space group R-3c."]}, "run_times": {"this_property": ["Our DFT code, r²SCAN single point with density of states (10 atoms, 720 k-points, 3,872-point k-mesh for the density of states): 52 s on 16 vCPUs (Intel Xeon)."]}}